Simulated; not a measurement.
{"formula": "Mg2HgCdSe4", "space_group": "I-42m", "property": "large polarons", "method": {"name": "r²SCAN+rVV10, by Fröhlich's model and Feynman's solution of it, from the band masses, the Born charges and the vibrations at Γ, with the response to a field in r²SCAN", "program": "dft", "known_error": "In our tests on six simple semiconductors and halides, the electrons' coupling lay within 20% of the value that follows from measurements in five (listed by Devreese, arXiv:cond-mat/0004497) and was half of it in CuCl (whose measured phonon we took from memory), and holes, edges of d or f bands and compounds of Pb, Bi or Po weren't tested."}, "notes": ["Spin–orbit coupling is left out. Where an edge is made of the levels of Hg or Se, other than s levels, it can change that carrier's mass severalfold, and the other values change with the mass.", "Masses are in electron masses, at the polar phonons' energy from each band edge, and α is the Fröhlich coupling. The model leaves out short-range forces, which can trap a carrier whatever its α.", "The remaining notes are on the crystal's structure and ground state.", "The gap in r²SCAN+rVV10 is typically 20 to 30% too narrow, by our tests.", "With spin–orbit coupling a gap in r²SCAN+rVV10 is usually too narrow, so it needn't be nearer the real one than the gap without."], "caution": "Some of these results are doubtful; see the notes after them.", "values": {"electron_frohlich_coupling": null, "electron_polaron_binding_meV": null, "electron_polaron_mass_m_e": null, "hole_frohlich_coupling": null, "hole_polaron_binding_meV": null, "hole_polaron_mass_m_e": null, "mean_longitudinal_polar_phonon_meV": null}, "structure": {"cell": {"a": 6.047, "c": 11.946}, "sites": [["Mg", "4d", 0, 0.5, 0.25], ["Hg", "2a", 0, 0, 0], ["Cd", "2b", 0, 0, 0.5], ["Se", "8i", 0.2481, 0.2481, 0.3686]], "relaxed_in": "r²SCAN+rVV10", "starting_structure": "a calculated one from the Alexandria database"}, "ground_state": {"method": "r²SCAN+rVV10", "program": "dft", "energy_above_hull_meV_per_atom": 26, "magnetic_order": "none"}, "notes_on_the_results": {"notes": ["A polar vibration is so soft that the coupling depends on small errors in the forces. The lowest polar one lies at 36 cm⁻¹, and its kinetic energy is 47% Hg, 34% Cd and 19% Se. Adding (2.5 meV)² to the square of each vibration's energy changes the coupling by more than our limit of 8%.", "ε∞ is 5.85 and ε₀ is 10.1, and 1/ε∞ − 1/ε₀, as a mean over directions, is 0.0718. The longitudinal polar modes that screen most lie between 6 and 39 meV. One mean stands for them only roughly. Of all this, only ε∞ counts as a value.", "Electrons, at Γ: the conductivity mass is 0.15, and α uses ⟨√m⟩² = 0.15. Summed over the polar modes, α is 0.74, and with a mean phonon of 22 meV the length √(ħ/2mω) is 34.8 Å. The polaron is bound by 16.0 meV, and its mass is 0.17. None of these numbers for the electrons counts as a value, since they rest on that soft vibration.", "Holes, at Γ: the conductivity mass is 0.75, and α uses ⟨√m⟩² = 0.70, over 2 bands. Summed over the polar modes, α is 1.61, and with a mean phonon of 22 meV the length √(ħ/2mω) is 15.9 Å. The polaron is bound by 35.4 meV, and its mass is 1.1. With the band's anisotropy, the coupling is taken to add to the polaron's mass as α = 1.80 would in a round band. The bands' mixing, which is left out, would make the polaron heavier. By direction and band, the masses run from about 0.14 to 3.5 or more, so one mass stands for them only roughly. None of these numbers for the holes counts as a value, since they rest on that soft vibration."]}, "run_times": {"this_property": ["r²SCAN+rVV10 finite-difference Γ-point phonons with their ground state (8 atoms, 75 k-points): 30 s on 16 vCPUs (AMD EPYC).", "r²SCAN DFPT permittivity and Born charges with their ground state (8 atoms, 75 k-points, 7×7×7 k-mesh for the density and further k-points of its own for the field's response): 2.1 min on 4 vCPUs (Intel Xeon 6975P-C).", "r²SCAN+rVV10 single point with band energies (8 atoms, 75 k-points, bands at 49 k-points): 17 s on 4 vCPUs (AMD EPYC).", "Together these used 18 vCPU-minutes."]}}